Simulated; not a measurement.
{"formula": "VCrP2", "space_group": "P-3m1", "property": "orbital make-up of the electronic states", "method": {"name": "r²SCAN, with Löwdin's projections of the states", "program": "our DFT code", "known_error": "In our tests on 61 crystals, our DFT code and VASP agreed within 0.05 eV on a centre and 1 point on a share nine times in ten, but another choice of orbitals often changes a share by 10 to 60% of itself, and typically moves a centre by 0.1 eV, or by 0.3 for an early metal's d and 0.7 for a metal's p."}, "notes": ["Our DFT code projects the states on free atoms' orbitals, made orthogonal by Löwdin's method, and our own script averages over energy, so counts and shares are approximate.", "A shell's centre is the mean energy of the middle 80% of its filled states, over all its element's atoms, and its marks are the means around their 10% and 90% points. Its count includes its share of the bonds, so a formally empty shell has one too.", "Energies are from the Fermi level, and states are counted down to −17 eV. A shell may have gaps between its marks, so its centre is a mean and needn't be a level. Weight in a distant band can pull a mark far out, and the centre too.", "Densities of states are of both spins, and are converged to about 5%, except beside narrow peaks and in dips. Those at the Fermi level are averaged over about 0.1 eV, so beside a steep edge they take in its tail.", "The rest of the states lies in shells that aren't named, such as most elements' outer s, or in no orbital, as between the atoms. Most metals' empty p shells aren't projected on, so their neighbours' counts and shares take in part of that weight.", "The remaining notes are on the crystal's structure and ground state.", "r²SCAN can give a metal moments that are too large, or that the real one lacks, and can choose the wrong order."], "caution": "The crystal's structure or ground state is in some doubt; see the notes after the results.", "structure": {"cell": {"a": 3.342, "c": 5.853}, "sites": [["V", "1a", 0, 0, 0], ["Cr", "1b", 0, 0, 0.5], ["P", "2d", "1/3", "2/3", 0.2542]], "relaxed_in": "r²SCAN", "starting_structure": "a calculated one from the Alexandria database"}, "values": {"filled_shells": {"V 3d": {"electrons_per_atom": 4.0, "centre_eV": -2.28, "lower_mark_eV": -5.8, "upper_mark_eV": -0.5}, "Cr 3d": {"electrons_per_atom": 5.1, "centre_eV": -2.57, "lower_mark_eV": -5.9, "upper_mark_eV": -0.7}, "P 3p": {"electrons_per_atom": 3.8, "centre_eV": -4.02, "lower_mark_eV": -6.1, "upper_mark_eV": -1.9}}, "states_at_the_fermi_level_per_eV_per_atom": 0.16, "mean_states_per_eV_per_atom_in_ranges_from_the_fermi_level": {"−1.5 to 0 eV": 0.64, "−0.3 to 0 eV": 0.24, "0 to 0.3 eV": 0.22, "0 to 1.5 eV": 0.67}, "shares_at_the_fermi_level_percent": {"V 3d": 42, "Cr 3d": 34, "P 3p": 18, "the rest": 6}, "states_at_the_fermi_level_per_eV_per_atom_of_its_element": {"V 3d": 0.26, "Cr 3d": 0.21, "P 3p": 0.056}}, "ground_state": {"method": "r²SCAN", "program": "our DFT code", "energy_above_hull_meV_per_atom": 0, "magnetic_order": "antiferromagnetic"}, "notes_on_the_results": {"notes": ["Within 1.5 eV of the Fermi level the density of states, per eV and atom and averaged over about 0.1 eV, is highest (1.15) at +1.20 eV. Within 1.5 eV of the Fermi level it is lowest (0.15) at +0.05 eV.", "The remaining notes are on the crystal's structure and ground state.", "In its magnetic order, a distortion strains the crystal by up to 1.3% and shifts atoms by up to 0.02 Å, which is averaged out in the structure that is given."]}, "run_times": {"this_property": ["Our DFT code, r²SCAN single point with density of states (8 atoms, 396 k-points, 2,508-point k-mesh for the density of states, spin-polarised): 97 s on 16 vCPUs (Intel Xeon)."]}}